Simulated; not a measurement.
{"formula": "C9H9BrO3", "space_group": "P2_1", "property": "relaxed structure and formation energy", "method": {"name": "r²SCAN+rVV10", "program": "dft", "known_error": "On molecular and organic crystals with hydrogen in our tests, none with a Hubbard U, it put 14 formation energies 0.1 eV per atom below their measured enthalpies, and made volumes 5% too small, on average. Its competing phases and elements may have used any of our builds. Put on one zero, their energies agreed within 0.13 meV per atom in nine of ten, but about one magnetic run in fifty ended in another state."}, "notes": ["The hull is built from a list of measured and predicted phases of these elements, in the same method. Most of those were relaxed by a learned potential and then loosely by DFT, which in a few left the potential's cell as it was.", "The formation energy leaves out zero-point energy, which matters with so much hydrogen.", "The cohesive energy is relative to free atoms, and not to free molecules.", "An organic compound can lie far above the hull and still keep, since its bonds change only over high barriers.", "The groups are judged by their atoms' distances, and leave out bonds to metals.", "A label such as C1 counts that element's sites, in the structure's order.", "The formation energy is relative to graphite, H₂ molecules, O₂ molecules and solid Br₂.", "Our list of phases has no other structure of this formula, so none was compared.", "In a crystal of molecules, the gap in r²SCAN+rVV10 was typically 35 to 45% narrower than by G₀W₀ in our tests."], "values": {"formation_energy_eV_per_atom": -0.3, "energy_above_hull_meV_per_atom": 218, "cohesive_energy_eV_per_atom": 4.87, "band_gap_eV": 3.78, "gap_is_direct": false, "least_direct_gap_eV": 3.91, "density_g_per_cm3": 1.82, "volume_Å3_per_atom": 10.16, "magnetic_order": "none", "covalent_groups_of_non_metals_per_formula_unit": {"C9H9BrO3": 1}, "dimensions_of_bonding": 0, "is_polar": true, "nearest_neighbours_Å": {"H–O": 1.0, "C–H": 1.08, "C–O": 1.23, "C–C": 1.38, "C–Br": 1.9}, "neighbours": {"C1": "3 H at 1.09 Å and 1 C at 1.52 Å", "C2, C6, C7 and C9": "1 H at 1.08 to 1.09 Å and 2 C at 1.38 to 1.39 Å (C–C–C 118 to 121°)", "C3": "1 H at 1.09 Å, 1 O at 1.42 Å and 2 C at 1.52 Å", "C4": "2 C at 1.38 and 1.39 Å (123° apart) and 1 Br at 1.90 Å", "C5": "2 O at 1.23 and 1.31 Å (125° apart) and 1 C at 1.52 Å", "C8": "1 O at 1.36 Å and 2 C at 1.39 Å", "H1, H2, H3, H4, H5, H6, H7 and H8": "1 C at 1.08 to 1.09 Å", "H9": "1 O at 1.00 Å, facing 1 O at 1.61 Å (O–H···O 171°)", "O1": "2 C at 1.36 and 1.42 Å (118° apart)", "O2": "1 C at 1.23 Å", "O3": "1 H at 1.00 Å and 1 C at 1.31 Å", "Br": "1 C at 1.90 Å"}, "lowest_mixture_of_other_formulas": [{"formula": "(H3O)Br·2H2O", "space_group": "Cc", "share_of_atoms": 0.5, "formation_energy_eV_per_atom": -0.978, "structure_is_from": "the Materials Project"}, {"formula": "C", "share_of_atoms": 0.386}, {"formula": "CH4", "space_group": "I-43m", "share_of_atoms": 0.114, "formation_energy_eV_per_atom": -0.258, "structure_is_from": "the Materials Project"}], "energy_above_that_mixture_meV_per_atom": 218}, "measured": ["Measured at 298 K: a = 6.620 Å, b = 4.911 Å, c = 15.332 Å and β = 101.16° (Breen et al., Crystal Growth & Design, 2008; COD 4503783). The relaxed volume is 8.6% smaller. In the measured cell, the relaxed fractional coordinates put every atom but H within 0.09 Å of its measured place, and every H within 0.27 Å. A measured place of H is often rough, above all where it was found with X-rays, which hardly see H and put it too near the atom that it is bonded to.", "Measured: volume 11.11 Å³/atom (298 K, diffraction)."], "structure": {"cell": {"a": 6.524, "b": 4.694, "c": 14.896, "beta": 101.44}, "sites": [["C", "2a", 0.0193, 0, 0.3869], ["C", "2a", 0.1996, 0.8677, 0.0728], ["C", "2a", 0.2057, 0.4233, 0.6551], ["C", "2a", 0.2405, 0.7384, 0.1579], ["C", "2a", 0.3435, 0.5124, 0.5888], ["C", "2a", 0.3448, 0.0642, 0.0532], ["C", "2a", 0.4205, 0.7928, 0.223], ["C", "2a", 0.4377, 0.4911, 0.7985], ["C", "2a", 0.4757, 0.6271, 0.8834], ["H", "2a", 0.0364, 0.23, 0.3954], ["H", "2a", 0.0667, 0.8988, 0.4537], ["H", "2a", 0.0584, 0.8206, 0.0233], ["H", "2a", 0.1211, 0.9279, 0.3416], ["H", "2a", 0.2218, 0.1926, 0.6648], ["H", "2a", 0.3165, 0.1723, -0.0125], ["H", "2a", 0.3636, 0.781, 0.8981], ["H", "2a", 0.447, 0.6784, 0.2873], ["H", "2a", 0.5014, 0.8199, 0.5533], ["O", "2a", 0.2573, 0.5668, 0.7402], ["O", "2a", 0.3615, 0.3564, 0.5249], ["O", "2a", 0.4251, 0.7671, 0.6032], ["Br", "2a", 0.0433, 0.4798, 0.1902]], "relaxed_in": "r²SCAN+rVV10", "before_relaxation": {"source": "a measured one from the Crystallography Open Database", "space_group": "P2_1", "cell": {"a": 6.62, "b": 4.911, "c": 15.332, "beta": 101.16}, "sites": [["C", "2a", 0.0152, 0, 0.384], ["C", "2a", 0.2072, 0.8678, 0.0762], ["C", "2a", 0.2104, 0.4315, 0.6548], ["C", "2a", 0.2431, 0.7445, 0.1594], ["C", "2a", 0.3449, 0.5222, 0.5894], ["C", "2a", 0.3506, 0.0579, 0.0571], ["C", "2a", 0.4174, 0.7978, 0.2234], ["C", "2a", 0.4419, 0.482, 0.796], ["C", "2a", 0.4751, 0.6215, 0.8802], ["H", "2a", 0.0299, 0.1939, 0.3916], ["H", "2a", 0.0561, 0.9121, 0.4405], ["H", "2a", 0.0905, 0.8251, 0.0341], ["H", "2a", 0.1008, 0.9383, 0.3441], ["H", "2a", 0.2247, 0.2346, 0.6643], ["H", "2a", 0.3285, 0.1424, 0.0018], ["H", "2a", 0.3818, 0.751, 0.8923], ["H", "2a", 0.4385, 0.7104, 0.2782], ["H", "2a", 0.4904, 0.7989, 0.5647], ["O", "2a", 0.2627, 0.5695, 0.7383], ["O", "2a", 0.3638, 0.3756, 0.5269], ["O", "2a", 0.4208, 0.7654, 0.6022], ["Br", "2a", 0.048, 0.481, 0.1884]]}}, "notes_on_the_results": {"notes": ["DFT reaches this structure both by itself and after a learned potential has taken the relaxation's first steps. No distortion of lower symmetry was looked for, except any that an order of spins or orbitals brings, so the crystal may be unstable against one.", "Its volume ends 9% smaller than in the measured structure from which it began. The calculation leaves out thermal and zero-point expansion.", "The strongest bonds, judged by their lengths, form separate C₉H₉O₃Br groups, and the shortest contact between those is H–O at 1.61 Å. Between atoms other than H it is O–O at 2.61 Å.", "No moments survive from a start with parallel spins.", "The band gap is indirect, from the zone-boundary point k = (0.5, 0.5, 0) to the zone-boundary point k = (0.5, 0, −0.5). The least direct gap lies at a point near k = (0.49, 0.47, 0.01). Here k is in the reciprocal axes of the conventional cell."]}, "run_times": {"relaxation_and_ground_state": ["The learned potential PET-MAD, first guess at the structure, which DFT may not use (44 atoms): 31 s on 4 vCPUs (AMD EPYC).", "r²SCAN+rVV10 single point, 2 runs (44 atoms, 24 k-points, spin-polarised): 11 to 14 s each on 16 vCPUs (AMD EPYC).", "r²SCAN+rVV10 relaxation, 4 runs (44 atoms): from 16 s (100 k-points, 2 steps) to 36 s (24 k-points, 16 steps) on 16 vCPUs, summing to 91 s.", "r²SCAN+rVV10 single point with band energies, 4 runs (44 atoms, 24 k-points): from 11 s (bands at 8 k-points) to 26 s (bands at 74 k-points) on 16 vCPUs (AMD EPYC), summing to 63 s.", "Together these used 50 vCPU-minutes."]}}